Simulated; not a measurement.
{"formula": "NiRhGaAl", "space_group": "Pmmm", "property": "orbital make-up of the electronic states", "method": {"name": "r²SCAN, with Löwdin's projections of the states", "program": "our DFT code", "known_error": "In our tests on 61 crystals, our DFT code and VASP agreed within 0.05 eV on a centre and 1 point on a share nine times in ten, but another choice of orbitals often changes a share by 10 to 60% of itself, and typically moves a centre by 0.1 eV, or by 0.3 for an early metal's d and 0.7 for a metal's p."}, "notes": ["Our DFT code projects the states on free atoms' orbitals, made orthogonal by Löwdin's method, and our own script averages over energy, so counts and shares are approximate.", "A shell's centre is the mean energy of the middle 80% of its filled states, over all its element's atoms, and its marks are the means around their 10% and 90% points. Its count includes its share of the bonds, so a formally empty shell has one too.", "Energies are from the Fermi level, and states are counted down to −12 eV, or −17 for Ga 4s, Ga 4p and Al 3p. A shell may have gaps between its marks, so its centre is a mean and needn't be a level. Weight in a distant band can pull a mark far out, and the centre too.", "Densities of states are of both spins, and are converged to about 5%, except beside narrow peaks and in dips. Those at the Fermi level are averaged over about 0.1 eV, so beside a steep edge they take in its tail.", "The rest of the states lies in shells that aren't named, such as most elements' outer s, or in no orbital, as between the atoms. Most metals' empty p shells aren't projected on, so their neighbours' counts and shares take in part of that weight."], "values": {"filled_shells": {"Ni 3d": {"electrons_per_atom": 8.9, "centre_eV": -2.35, "lower_mark_eV": -4.1, "upper_mark_eV": -1.5}, "Rh 4d": {"electrons_per_atom": 8.5, "centre_eV": -3.44, "lower_mark_eV": -5.7, "upper_mark_eV": -1.4}, "Ga 4s": {"electrons_per_atom": 1.0, "centre_eV": -8.27, "lower_mark_eV": -10.6, "upper_mark_eV": -4.8}, "Ga 4p": {"electrons_per_atom": 2.3, "centre_eV": -4.75, "lower_mark_eV": -8.5, "upper_mark_eV": -1.5}, "Al 3p": {"electrons_per_atom": 2.1, "centre_eV": -4.89, "lower_mark_eV": -9.2, "upper_mark_eV": -1.4}}, "states_at_the_fermi_level_per_eV_per_atom": 0.42, "mean_states_per_eV_per_atom_in_ranges_from_the_fermi_level": {"−1.5 to 0 eV": 0.37, "−0.3 to 0 eV": 0.33, "0 to 0.3 eV": 0.56, "0 to 1.5 eV": 0.36}, "shares_at_the_fermi_level_percent": {"Ni 3d": 32, "Rh 4d": 31, "Al 3p": 15, "Ga 4p": 14, "Ga 4s": 2, "the rest": 7}, "states_at_the_fermi_level_per_eV_per_atom_of_its_element": {"Ni 3d": 0.53, "Rh 4d": 0.51, "Ga 4s": 0.033, "Ga 4p": 0.23, "Al 3p": 0.24}}, "structure": {"cell": {"a": 3.264, "b": 3.928, "c": 3.97}, "sites": [["Ni", "1a", 0, 0, 0], ["Rh", "1g", 0, 0.5, 0.5], ["Ga", "1f", 0.5, 0.5, 0], ["Al", "1d", 0.5, 0, 0.5]], "relaxed_in": "r²SCAN", "starting_structure": "a calculated one from the Alexandria database"}, "ground_state": {"method": "r²SCAN", "program": "our DFT code", "energy_above_hull_meV_per_atom": 100, "magnetic_order": "none"}, "notes_on_the_results": {"notes": ["Within 1.5 eV of the Fermi level the density of states, per eV and atom and averaged over about 0.1 eV, is highest (0.86) at the lower end of that range. Within 1.5 eV of the Fermi level it is lowest (0.21) at the upper end of that range."]}, "run_times": {"this_property": ["Our DFT code, r²SCAN single point with density of states (4 atoms, 891 k-points, 5,780-point k-mesh for the density of states): 44 s on 4 vCPUs (Intel Xeon)."]}}